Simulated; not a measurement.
{"formula": "Bi3AsSe3", "space_group": "P2_1/m", "property": "band gap", "method": {"name": "HSE06, without phonons or spin–orbit coupling, but for the values that name the coupling", "program": "dft", "known_error": "In our tests on 56 compounds of Tl, Pb or Bi, HSE06 without spin–orbit coupling missed the measured gap by 0.5 eV on average, and was usually too wide."}, "notes": ["HSE06's band edges were sought on its k-mesh, at points where the ground state's bands lie at or near their edges, and where its own levels pointed to a narrower gap. So a place that symmetry doesn't fix is usually taken from those bands, and is only rough.", "The change that spin–orbit coupling makes to the gap is from HSE06 made self-consistent with it.", "In our tests on 16 gaps under 4 eV, HSE06 with the coupling was 0.2 eV narrower than measured on average, and it can be 1 eV narrower in an ionic crystal.", "Coordinates of k are in the reciprocal axes of the conventional cell."], "caution": "Some of these results are doubtful; see the notes after them.", "values": {"band_gap_eV": 0.68, "gap_type": "indirect, but nearly direct", "valence_top_at": "near k = (0.08, 0, −0.08)", "conduction_bottom_at": "near k = (0.08, 0, −0.31)", "least_direct_gap_eV": 0.71, "least_direct_gap_at": "near k = (0.08, 0, −0.08)", "band_gap_with_spin_orbit_eV": 0.0}, "structure": {"cell": {"a": 8.431, "b": 4.177, "c": 11.841, "beta": 93.71}, "sites": [["Bi", "2e", 0.1283, 0.25, 0.3645], ["Bi", "2e", 0.1584, 0.25, 0.881], ["Bi", "2e", 0.6295, 0.25, 0.3508], ["As", "2e", 0.1361, 0.25, 0.6317], ["Se", "2e", 0.0947, 0.25, 0.1315], ["Se", "2e", 0.6019, 0.25, 0.1188], ["Se", "2e", 0.6404, 0.25, 0.6198]], "relaxed_in": "r²SCAN+rVV10", "starting_structure": "a calculated one from the Alexandria database"}, "ground_state": {"method": "r²SCAN+rVV10", "program": "dft", "energy_above_hull_meV_per_atom": 59, "band_gap_eV": 0.57, "band_gap_with_spin_orbit_eV": 0.0, "magnetic_order": "none"}, "notes_on_the_results": {"notes": ["At their nearest, the two edges' k-points lie 0.12 Å⁻¹ apart.", "With the coupling, any gap is under 0.05 eV."]}, "run_times": {"this_property": ["HSE06 single point with band energies (14 atoms, 48 k-points, bands at 8 k-points): 51 s on 32 vCPUs (AMD EPYC).", "HSE06 single point with band energies, 2 runs (14 atoms, bands at 8 k-points): 40 s (8 k-points) and 48 s (30 k-points) on 16 vCPUs (AMD EPYC).", "HSE06+SOC single point with band energies (14 atoms, 30 k-points, bands at 2 k-points): 11 min on 8 vCPUs (AMD EPYC).", "Together these used 2.4 vCPU-hours."]}}